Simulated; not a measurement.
{"step": "Si3H8* → SiH3SiHSiH3* + H*", "covered_by": "Si*, 18 in the cell, or 15.6 a nm²", "face": "NiSi₂(111)", "about": "Part of a network of reactions for the thermal atomic layer deposition of NiSi2 on itself. The slab was cut from the crystal at rev-vdW-DF2's lattice (a = 5.437 Å), and is 10.9 Å thick, with its lowest 50% of atoms held and Si outermost. In rev-vdW-DF2 it had the lowest surface energy of 18 endings of 9 low-index faces that aren't polar, each in its smallest cell, at chemical potentials midway between those of the film's equilibria with its two neighbouring solids. In rev-vdW-DF2's tests of this slab with Cl, CO and an adatom, a finer k-mesh than the energies' moved an energy of adsorption by up to 0.02 eV (2.5%), a wider cell (where the site was the same) by 0.009 eV (1.1%), and more held layers by 0.01 eV (1.2%), where the percentages are of those energies' mean size.", "method": "Plane-wave PAW DFT in our DFT code. rev-vdW-DF2 made the structures and vibrations, from starts that learned potentials proposed, and r²SCAN+rVV10, optB88-vdW and RPBE are single points on those structures. optB88-vdW is close kin to rev-vdW-DF2, so their agreement shows little. RPBE has no dispersion, so it binds large fragments too weakly, to the slab and to each other. A star marks what is adsorbed. Energies are electronic, with no zero-point energy unless they say so. PET-MAD ran with D3 dispersion. The slab is Ni36Si72, with its lowest 54 atoms held, in a cell of 1.15 nm² by 32.5 Å, with a dipole correction. Its k-mesh is 2×2 shifted for structures and 3×3 shifted for energies, which are extrapolated from a Gaussian smearing of 0.2 eV. Each energy had a search for lower electronic states. rev-vdW-DF2's also tested for a magnet, and the other methods have spin only where it found one. In a bond or a structure the slab's atoms are marked (s) and the layer's (l), and z is from the slab's highest atom under the layer alone. Atoms count as bonded within 1.22 times the sum of their covalent radii plus 0.1 Å, and hollows of different stacking aren't told apart. Wavenumbers are with the slab held still, so by the reduced mass the stretch of a bond to one of its atoms is too low, by up to about half where that atom is much the lighter. The layer is held still too, so the stretch of a heavy atom's bond to one of its light atoms can be several times too low. The layer serves as the surface. Its atoms stay near their places in the lowest arrangement found in which all touch the slab, and none of the slab's moves by over about 1.8 Å. Each energy is taken against that layer alone. Whatever the equation names is added to the whole layer. Whether such a layer would form, or last at a process's temperature, isn't tested here. Each reactant and product is at its lowest found, in a cell of its own with the whole layer. But Si3H8* was sought by landing the free molecule, so a lower form may lie behind a barrier. A path may pass through such a form, and the values still count from the given one.", "the_layer_alone_in_rev-vdW-DF2": {"copies_by_their_bonds": {"Si to 1 Ni and 3 Si": 9, "Si to 1 Si": 9}, "contacts_of_bonding_length_between_copies": {"Si–Si": 27}}, "search": "The learned potential PET-MAD began 18 scans and 40 guesses with the bonds half made, and refined the lowest. DFT tried 3 of its lowest paths, and a lower one may exist. Moves between sites are taken to be faster than the step.", "known_errors": ["Against 15 barriers of small molecules on Ru, Rh, Ir and NiAl, derived from measurements (three are those of functionals that match molecular beams, one of them RPBE), the mean absolute error was 0.41 eV (46% of the mean size) in rev-vdW-DF2, 0.50 (55%) in r²SCAN+rVV10, 0.35 (39%) in optB88-vdW and 0.16 (18%) in RPBE. On average rev-vdW-DF2 put the 7 from the gas 0.56 eV (77%) too low, the 5 splittings on the surface 0.29 eV (31%) too low and the 3 recombinations 0.28 eV (22%) too high. In rev-vdW-DF2, 29 differences between them of over 0.2 eV (0.87 on average) were 58% off, and 86% had the right sign. So rev-vdW-DF2 missed our pass mark (0.2 eV and 25%, with differences under 50% off and 85% right in sign). RPBE met it. Trends between faces are barely tested. No measured case had a halogen, a precursor or a large ligand, or was on Mo or a silicide.", "That check is of clean faces. Among spectators only two values were checked, water's binding among O on Ru and CO's barrier to burning among O on Rh (with 0.44 of a layer, against the measured 0.5), and the mean absolute error was 0.18 eV (20% of the mean size) in rev-vdW-DF2, 0.33 (37%) in r²SCAN+rVV10, 0.18 (21%) in optB88-vdW and 0.27 (30%) in RPBE. These are too few for a pass.", "A lower arrangement may exist. A fragment that is no step's reactant has seldom had such a start.", "Of 161 random states and tops on covered faces, a search twice as long from another seed found one lower by over 0.1 eV for 29 (18%), by 1.12 eV at most, and only a higher one for 25. It found one for 1 of the 2 that had none.", "In 14 random cases with no spin in the narrower cells, VASP's r²SCAN+rVV10 gave the saddles' heights over their two ends within 0.008 eV of this program's on average (1.0% of their mean size), and 0.04 eV at worst."], "outcome": "The top is a saddle that was converged on DFT's forces, with a negative curvature along its mode. DFT relaxations from its two sides gave the structures before and after it. Those could stop at 0.05 eV/Å, so either may be a shelf and no true minimum.", "top_above_the_reactants_eV": {"covered": {"rev-vdW-DF2": 0.66, "r²SCAN+rVV10": 0.71, "optB88-vdW": 0.73, "RPBE": 0.76, "range": "0.10 eV, 14% of their mean size (0.07 eV without RPBE)"}, "clean": {"rev-vdW-DF2": 0.5, "r²SCAN+rVV10": 0.52, "optB88-vdW": 0.55, "RPBE": 0.6}}, "top_above_the_free_molecule_eV": {"covered": {"rev-vdW-DF2": 0.21, "r²SCAN+rVV10": 0.26, "optB88-vdW": 0.19, "RPBE": 1.07, "range": "0.88 eV, 203% of their mean size (0.07 eV without RPBE)", "signs": "agree"}, "clean": {"rev-vdW-DF2": -0.03, "r²SCAN+rVV10": 0.01, "optB88-vdW": -0.09, "RPBE": 0.9}}, "top_above_the_products_eV": {"covered": {"rev-vdW-DF2": 1.7, "r²SCAN+rVV10": 1.88, "optB88-vdW": 1.96, "RPBE": 1.77, "range": "0.26 eV, 14% of their mean size (0.26 eV without RPBE)"}, "clean": {"rev-vdW-DF2": 1.26, "r²SCAN+rVV10": 1.51, "optB88-vdW": 1.29, "RPBE": 1.34}}, "reaction_energy_eV": {"covered": {"rev-vdW-DF2": -1.04, "r²SCAN+rVV10": -1.17, "optB88-vdW": -1.23, "RPBE": -1.01, "range": "0.22 eV, 20% of their mean size (0.19 eV without RPBE)", "signs": "agree"}, "clean": {"rev-vdW-DF2": -0.76, "r²SCAN+rVV10": -0.99, "optB88-vdW": -0.74, "RPBE": -0.73}}, "rise_of_the_top_from_the_clean_face_eV": {"rev-vdW-DF2": 0.24, "r²SCAN+rVV10": 0.25, "optB88-vdW": 0.28, "RPBE": 0.17, "range": "0.11 eV, 47% of their mean size (0.04 eV without RPBE)", "signs": "agree"}, "rates": {"about": "By transition-state theory, at kT/h over the highest in free energy of the top and the two sides, with no tunnelling, diffusion or count of equivalent paths. Where two fragments meet, a constant is per site, and is to be multiplied by both coverages. The adsorbate's atoms vibrate harmonically on a rigid slab, with imaginary modes and those under 50 cm⁻¹ raised to that, which understates the entropy of what is loosely bound. They leave out the layer's own vibrations and the entropy of its arrangements.", "°C": [200, 300, 400], "forward": {"rev-vdW-DF2_zero_point_change_to_the_top_eV": -0.12, "rev-vdW-DF2_prefactor_over_the_top_at_300_°C_per_s": "3.5e+12", "log10_rate_constant_per_s": {"rev-vdW-DF2": [6.7, 7.8, 8.5], "r²SCAN+rVV10": [6.2, 7.3, 8.2], "optB88-vdW": [5.9, 7.1, 8.0], "RPBE": [5.7, 6.9, 7.8], "range": [1.0, 0.9, 0.7], "range_without_RPBE": [0.8, 0.7, 0.5]}}, "backward": {"rev-vdW-DF2_zero_point_change_to_the_top_eV": -0.11, "rev-vdW-DF2_prefactor_over_the_top_at_300_°C_per_s": "1.7e+13", "log10_rate_constant_per_s": {"rev-vdW-DF2": [-3.8, -0.7, 1.4], "r²SCAN+rVV10": [-5.7, -2.3, 0.0], "optB88-vdW": [-6.6, -3.1, -0.6], "RPBE": [-4.5, -1.4, 0.9], "range": [2.8, 2.4, 2.0], "range_without_RPBE": [2.8, 2.4, 2.0]}}, "from_the_gas": {"about": "Of an ideal gas that is trapped at every collision, and then either leaves or takes this step, on 15 sites a nm².", "collisions_per_site_and_s_at_10_Pa": [8400.0, 7600.0, 7000.0], "log10_chance_per_collision": {"rev-vdW-DF2": [-5.4, -5.0, -4.7], "r²SCAN+rVV10": [-6.0, -5.5, -5.1], "optB88-vdW": [-5.2, -4.8, -4.5], "RPBE": [-14.6, -12.6, -11.1], "range": [9.4, 7.8, 6.6], "range_without_RPBE": [0.8, 0.7, 0.6]}}}, "in_rev-vdW-DF2": {"apart": {"Si3H8*": "no bond to the slab", "H*": "H to 1 Si", "SiH3SiHSiH3*": "Si to 1 Si"}, "along_the_path": {"before": {"eV_against_the_top_on_the_structures_mesh": -0.64, "parting_Si5–H7_Å": 1.5, "bonded": "no bond to the slab"}, "top": {"eV_against_the_top_on_the_structures_mesh": 0.0, "parting_Si5–H7_Å": 1.75, "bonded": "Si to 1 Si; H to 1 Si"}, "after": {"eV_against_the_top_on_the_structures_mesh": -1.08, "parting_Si5–H7_Å": 4.07, "bonded": "Si to 1 Si; H to 1 Si"}}, "at_the_top": {"bonds_to_the_slab_Å": {"Si5–Si(l)": [2.68], "H7–Si(l)": [1.81]}, "own_bonds_Å": {"Si1–H2": 1.5, "Si1–H3": 1.5, "Si1–H4": 1.5, "Si1–Si5": 2.37, "Si5–H6": 1.5, "Si5–H7": 1.75, "Si5–Si8": 2.37, "Si8–H9": 1.5, "Si8–H10": 1.5, "Si8–H11": 1.5}, "bader_charge_e": -0.19, "bader_charges_e": {"Si1": 1.93, "Si5": 0.87, "Si8": 1.93}, "work_function_eV": {"the_layer_alone": 4.77, "with_it": 4.58}, "wavenumbers_cm-1": "460i 23 34 52 73 90 105 117 139 189 372 393 396 418 478 516 575 642 765 817 832 893 900 905 908 938 2103 2108 2122 2128 2136 2138 2147", "structure_Å": "Si1 0.00 0.00 5.81; H2 1.25 0.71 5.38; H3 0.01 -1.38 5.21; H4 0.00 -0.10 7.30; Si5 -1.86 1.24 5.04; H6 -3.12 0.52 5.44; H7 -2.47 2.39 3.86; Si8 -1.71 3.22 6.34; H9 -2.94 4.03 6.12; H10 -1.53 2.96 7.80; H11 -0.53 4.00 5.84; Si(l) -1.35 0.21 2.62; Si(l) -3.17 3.34 2.48"}}, "notes": ["Si3H8* is taken as it lands from the gas, with no full bond from its Si to the slab. A form with one may be much lower, and may be the one in which it lands on another face.", "The two faces' tops are bound in unlike ways, so their difference includes a change of path.", "In RPBE the reactant lies above the free molecule at this structure, so barriers and rates from that state mean little there."], "doubts": ["Some of these results are doubtful; see the notes after them."], "notes_on_the_results": {"doubts": ["SiH3SiHSiH3* moves an atom of the slab or the layer by 1.4 Å, so it doesn't simply lie on the face as that was cut."]}, "run_times": ["a search for a fragment's layers with the learned potential PET-MAD (129 atoms): 3,088 s on 16 vCPUs (AMD EPYC).", "anneals by molecular dynamics, and relaxations with a learned potential, and not DFT (126 atoms): 99 s on one shared H100.", "relaxations with a learned potential, and not DFT (126 atoms): 1 s on one shared H100.", "rev-vdW-DF2 relaxation of a slab in our DFT code (126 atoms): 89 s on 16 vCPUs (AMD EPYC).", "rev-vdW-DF2 single point on a slab in our DFT code, with a search for lower electronic states, 4 runs (126 to 137 atoms): 61 to 573 s each on 16 vCPUs (AMD EPYC, Intel Xeon).", "a search for a fragment's poses with the learned potential PET-MAD (137 atoms): 900 s on 16 vCPUs (AMD EPYC).", "a search for a step's saddles with the learned potential PET-MAD (137 atoms): 1,072 s on 16 vCPUs (AMD EPYC).", "rev-vdW-DF2 search for a saddle and its ends in our DFT code, with the learned potential PET-MAD choosing the steps (137 atoms): 1,085 s on 16 vCPUs (AMD EPYC).", "r²SCAN+rVV10 single point on a slab in our DFT code, with a search for lower electronic states, 2 runs (126 to 137 atoms): 209 to 257 s each on 16 vCPUs (AMD EPYC).", "optB88-vdW single point on a slab in our DFT code, with a search for lower electronic states, 2 runs (126 to 137 atoms): 115 to 178 s each on 16 vCPUs (Intel Xeon).", "RPBE single point on a slab in our DFT code, with a search for lower electronic states, 2 runs (126 to 137 atoms): 45 to 52 s each on 16 vCPUs (AMD EPYC).", "rev-vdW-DF2 force constants of an adsorbate by finite differences in our DFT code, 2 runs (137 atoms): 480 to 741 s each on 16 vCPUs (AMD EPYC)."]}